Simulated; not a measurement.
{"formula": "Ba5Er2Al2ZrO13", "space_group": "P6_3/mmc", "property": "electric field gradients and quadrupole couplings", "method": {"name": "r²SCAN", "program": "our DFT code", "known_error": "In our tests on 74 crystals, 83 quadrupole couplings of various elements lay typically 10% from the measured ones, and within 25% four times in five, though small ones can be far off."}, "notes": ["The gradients are for atoms at rest. Vzz is the tensor's principal value of largest size. A coupling is the size of eQVzz/h, for the isotope's tabulated quadrupole moment Q (Stone, IAEA, INDC(NDS)-0833, 2021). A site's number counts its element's sites in the structure's order.", "Any hyperfine field from the 4f moments of Er is left out.", "The remaining notes are on the crystal's structure and ground state.", "Er is calculated as trivalent, with its 4f electrons held in the core, so their moment and levels are left out. Its PAW file is pslibrary's, regenerated with an added f projector that was set by agreement with VASP.", "The gap in r²SCAN is usually too narrow, but the 4f levels that are left out, above all Pr's and Tb's, can really lie inside a wide gap, and make the real one narrower still."], "structure": {"cell": {"a": 5.951, "c": 24.916}, "sites": [["Ba", "2c", "1/3", "2/3", 0.25], ["Ba", "4e", 0, 0, 0.1374], ["Ba", "4f", "1/3", "2/3", 0.5417], ["Er", "4f", "1/3", "2/3", 0.1037], ["Al", "4f", "1/3", "2/3", 0.6808], ["Zr", "2a", 0, 0, 0], ["O", "2d", "1/3", "2/3", 0.75], ["O", "12k", 0.1627, 0.3254, 0.0503], ["O", "12k", 0.4949, 0.9898, 0.658]], "relaxed_in": "r²SCAN", "starting_structure": "a measured one from the Crystallography Open Database"}, "values": {"sites": {"Ba1": {"Vzz_1e21_V_per_m2": -22.7, "asymmetry": 0.0, "isotope": "137Ba", "quadrupole_coupling_size_MHz": 129, "highest_NQR_line_MHz": 64.7}, "Ba2": {"Vzz_1e21_V_per_m2": 10.6, "asymmetry": 0.0, "isotope": "137Ba", "quadrupole_coupling_size_MHz": 60.3, "highest_NQR_line_MHz": 30.2}, "Ba3": {"Vzz_1e21_V_per_m2": 5.73, "asymmetry": 0.0, "isotope": "137Ba", "quadrupole_coupling_size_MHz": 32.7, "highest_NQR_line_MHz": 16.3}, "Er": {"Vzz_1e21_V_per_m2": null}, "Al": {"Vzz_1e21_V_per_m2": -0.039, "asymmetry": 0.0, "Vzz_axis": "along c (towards a neighbouring O)", "isotope": "27Al", "quadrupole_coupling_size_MHz": 0.14, "highest_NQR_line_MHz": 0.042}, "Zr": {"Vzz_1e21_V_per_m2": -3.47, "asymmetry": 0.0, "isotope": "91Zr", "quadrupole_coupling_size_MHz": 14.8, "highest_NQR_line_MHz": 4.43}, "O1": {"Vzz_1e21_V_per_m2": 1.27, "asymmetry": 0.0, "isotope": "17O", "quadrupole_coupling_size_MHz": 0.785, "highest_NQR_line_MHz": 0.235}, "O2": {"Vzz_1e21_V_per_m2": -2.33, "asymmetry": 0.04, "isotope": "17O", "quadrupole_coupling_size_MHz": 1.44, "highest_NQR_line_MHz": 0.433}, "O3": {"Vzz_1e21_V_per_m2": -0.66, "asymmetry": 0.03, "isotope": "17O", "quadrupole_coupling_size_MHz": 0.407, "highest_NQR_line_MHz": 0.122}}}, "ground_state": {"method": "r²SCAN", "program": "our DFT code", "energy_above_hull_meV_per_atom": 10, "magnetic_order_without_4f_moments": "none"}, "notes_on_the_results": {"notes": ["In 10²¹ V/m², Vzz comes out as −7.66 (asymmetry 0.00) at Er. That isn't given as a value, since the 4f electrons are frozen as a round shell, which leaves out their own gradient.", "By Löwdin's projections, Al's p orbital along the axis of Vzz holds 0.44 electrons, and the two across it 0.45 each on average. These counts move charge from anions to cations, so they compare only between sites with like neighbours, and to about 0.03 electron. In our tests an imbalance of under 0.2 electron followed the gradient poorly."]}, "run_times": {"this_property": ["Our DFT code, r²SCAN single point with electric field gradients (46 atoms, 98 k-points): 31 s on 16 vCPUs (AMD EPYC).", "Our DFT code, r²SCAN single point (46 atoms, 98 k-points): 50 s on 16 vCPUs (AMD EPYC).", "Together these used 22 vCPU-minutes."]}}